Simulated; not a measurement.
{"formula": "Sb4O5Br2", "space_group": "P2_1/c", "property": "refractive index and optical absorption", "method": {"name": "r²SCAN by independent particles, moved to HSE06's gap, without excitons, local fields, phonons or spin–orbit coupling", "program": "dft", "known_error": "In our tests on 54 crystals with direct gaps over 1.2 eV, it missed the refractive index measured below the gap by 3% on average, while Abbe numbers were about a quarter too high, and absorption near the edge was often only half the measured."}, "notes": ["Local fields would lower the index and the absorption most for light polarised perpendicular to its layers. In our tests on four layered semiconductors, that index less the one within the layers was 0.2 to 0.6 too high, so a large birefringence may be half the real one, and a small one many times too small or of the wrong sign. If p, d or f levels of Sb form a band edge, spin–orbit coupling mixes them, which can brighten a weak or forbidden transition, though not one that parity forbids, and can shrink the spread between polarisations.", "The onsets share the error of HSE06's gap. In our tests on 31 oxides and halides of Zn, Cd, Ga, In, Ge, Sn or Sb, HSE06's gap was nearly always narrower than the measured one, by 0.55 eV on average.", "The remaining notes are on the crystal's structure and ground state.", "The gap in r²SCAN is typically 20 to 30% too narrow, by our tests.", "With spin–orbit coupling a gap in r²SCAN is usually too narrow, so it needn't be nearer the real one than the gap without."], "caution": "Some of these results are doubtful; see the notes after them.", "values": {"refractive_index_at_long_wavelengths": 2.2, "electronic_permittivity": 4.84, "refractive_index_at_589_nm": 2.31, "refractive_index_at_589_nm_by_polarisation": {"at 30° from c": 2.25, "at 21° from a": 2.3, "along b": 2.38}, "birefringence_at_long_wavelengths": 0.11, "birefringence_at_589_nm": 0.136, "abbe_number": 15, "onset_of_direct_absorption_at_1_per_μm_eV": 3.77, "onset_above_band_gap_eV": 0.52, "onset_of_direct_absorption_at_10_per_μm_eV": 4.0, "direct_absorption_at_589_nm_per_μm": 0, "efficiency_of_an_ideal_solar_cell_0.5_μm_thick_by_direct_absorption_percent": 0.3}, "structure": {"cell": {"a": 6.728, "b": 5.199, "c": 13.48, "beta": 98.48}, "sites": [["Sb", "4e", 0.171, 0.2236, 0.5551], ["Sb", "4e", 0.1942, 0.6103, 0.7993], ["O", "2a", 0, 0, 0], ["O", "4e", 0.0677, 0.0064, 0.4187], ["O", "4e", 0.067, 0.1643, 0.2093], ["Br", "4e", 0.484, 0.2089, 0.8824]], "relaxed_in": "r²SCAN", "starting_structure": "a measured one from the Crystallography Open Database"}, "ground_state": {"method": "r²SCAN", "program": "dft", "energy_above_hull_meV_per_atom": 0, "magnetic_order": "none"}, "notes_on_the_results": {"notes": ["Every transition is moved up by 0.58 eV, which makes the least direct gap 3.73 eV, as in HSE06. The band gap in HSE06 is 3.25 eV, and without phonons nothing is absorbed between the two.", "The transition across r²SCAN's least direct gap, at Γ, is forbidden or nearly so: its Kane energy 2|p|²/m is under 0.01 eV. The first transition at that point whose mean Kane energy is 1 eV or more lies 0.19 eV higher.", "Some polarisation reaches 1 per μm at 3.75 eV, and at 3.90 eV all of them do, a spread of 0.14 eV. The first polarisation lies along b and the last at 30° from c, 90° apart.", "Up to 11 eV, the mean ε₂, smoothed, has a peak of 7.8 at 5.3 eV.", "Spin–orbit coupling, which is left out, narrows the least direct gap by 0.12 eV, and may move the onsets by as much."]}, "run_times": {"this_property": ["HSE06 single point with band energies (22 atoms, 30 k-points, bands at 9 k-points): 44 s on 32 vCPUs (AMD EPYC).", "r²SCAN single point with independent-particle optics, 2 runs (22 atoms, 48 k-points): 41 s (1 k-point for the optics, 41 empty bands) and 16 min (89 empty bands) on 4 vCPUs (AMD EPYC).", "Together these used 88 vCPU-minutes."]}}